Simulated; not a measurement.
{"formula": "Pd12PtCu6", "space_group": "R-3", "property": "electric field gradients and quadrupole couplings", "method": {"name": "r²SCAN", "program": "our DFT code", "known_error": "These runs use's own PAW data, which differ from the ground state's."}, "notes": ["The gradients are for atoms at rest. Vzz is the tensor's principal value of largest size. A coupling is the size of eQVzz/h, for the isotope's tabulated quadrupole moment Q (Stone, IAEA, INDC(NDS)-0833, 2021). A site's number counts its element's sites in the structure's order.", "Spin–orbit coupling is left out, which can move the gradients at and beside Pt. In our tests it moved some heavy elements' by next to nothing, and Bi's in Bi₂Se₃ by over half.", "We haven't compared a gradient at Pt with measurement, so the known error doesn't cover it."], "caution": "Some of these results are doubtful; see the notes after them.", "structure": {"cell": {"a": 11.773, "c": 6.628}, "sites": [["Pd", "18f", 0.0142, 0.1424, 0.6637], ["Pd", "18f", 0.0662, 0.5608, 0.6712], ["Pt", "3a", 0, 0, 0], ["Cu", "18f", 0.0342, 0.2809, 0.3308]], "relaxed_in": "r²SCAN", "starting_structure": "a calculated one from the Alexandria database"}, "values": {"sites": {"Pd1": {"Vzz_1e21_V_per_m2": -0.62, "asymmetry": 0.82, "isotope": "105Pd", "quadrupole_coupling_size_MHz": 9.83, "highest_NQR_line_MHz": 2.68}, "Pd2": {"Vzz_1e21_V_per_m2": -1.4, "asymmetry": 0.08, "isotope": "105Pd", "quadrupole_coupling_size_MHz": 22.4, "highest_NQR_line_MHz": 6.71}, "Pt": {"Vzz_1e21_V_per_m2": -3.82, "asymmetry": 0.0, "Vzz_axis": "along c"}, "Cu": {"Vzz_1e21_V_per_m2": 0.63, "asymmetry": 0.54, "isotope": "63Cu", "quadrupole_coupling_size_MHz": 3.37, "highest_NQR_line_MHz": 1.76}}}, "ground_state": {"method": "r²SCAN", "program": "our DFT code", "energy_above_hull_meV_per_atom": 19, "magnetic_order": "none"}, "notes_on_the_results": {"notes": ["By Löwdin's projections in our DFT code, Pt's d orbitals hold 9.01 electrons, and dxy + dx²−y² − (dxz + dyz)/2 − dz² is −0.04, with z along the axis of Vzz. These counts move charge from anions to cations, so they compare only between sites with like neighbours, and to about 0.03 electron. A positive imbalance makes Vzz more positive, but uneven p orbitals, which aren't counted, often outweigh it.", "The gradient at Pd1, Pd2 and Pt is what is left of large parts that cancel. In our repeats of gradients over 0.3 × 10²¹ V/m² that passed our other checks, our DFT code's and VASP's sizes differed by over a quarter at 3 of 36 sites of Pd.", "At Pd1, Pd2 and Cu, a coarser mesh of k-points may change the gradient by up to a quarter, or by 0.04 × 10²¹ V/m² where it is small.", "Where the asymmetry is near 1, Vzz's sign and axis say little."]}, "run_times": {"this_property": ["Our DFT code, r²SCAN single point with electric field gradients (19 atoms, 864 k-points): 40 s on 16 vCPUs (Intel Xeon).", "Our DFT code, r²SCAN single point with electric field gradients on a coarser k-mesh as a check (19 atoms, 392 k-points): 2.1 min on 4 vCPUs (Intel Xeon).", "Our DFT code, r²SCAN single point (19 atoms, 392 k-points): 36 s on 16 vCPUs (Intel Xeon).", "Together these used 29 vCPU-minutes."]}}